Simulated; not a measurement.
{"formula": "Na3AuIn2", "space_group": "Fd-3m", "property": "relaxed structure and formation energy", "method": {"name": "r²SCAN", "program": "dft", "known_error": "On alloys and other crystals with few anions or none in our tests, it missed measured formation enthalpies by 0.05 eV per atom and volumes by 1.5% on average. Its competing phases and elements may have used any of our builds. Put on one zero, their energies agreed within 0.13 meV per atom in nine of ten, but about one magnetic run in fifty ended in another state."}, "notes": ["A learned potential took the relaxation's first steps, and DFT finished it. No distortion of lower symmetry was looked for, except any that an order of spins or orbitals brings, so the crystal may be unstable against one.", "The values with spin–orbit coupling rest on a further run, with no atom moved. All the others leave it out.", "The hull is built from a list of measured and predicted phases of these elements, in the same method. Most of those were relaxed by a learned potential and then loosely by DFT, which in a few left the potential's cell as it was.", "In our tests the cohesive energies of 22 transition metals missed by 0.4 eV per atom on average, and a compound carries its elements' errors in proportion.", "The states at the Fermi level are averaged over about 0.1 eV.", "The formation energy is relative to bcc Na, fcc Au and tetragonal In.", "Our list of phases has no other structure of this formula, so none was compared."], "values": {"formation_energy_eV_per_atom": -0.304, "energy_above_hull_meV_per_atom": 4, "cohesive_energy_eV_per_atom": 2.21, "band_gap_eV": 0.0, "states_at_fermi_level_per_eV_per_atom": 0.45, "unenhanced_sommerfeld_coefficient_mJ_per_K2_per_mol_of_atoms": 1.07, "density_g_per_cm3": 5.34, "volume_Å3_per_atom": 25.7, "magnetic_order": "none", "formation_energy_with_spin_orbit_eV_per_atom": -0.309, "band_gap_with_spin_orbit_eV": 0.0, "states_at_fermi_level_with_spin_orbit_per_eV_per_atom": 0.43, "dimensions_of_bonding": 3, "is_polar": false, "nearest_neighbours_Å": {"Au–In": 2.93, "Na–In": 3.23}, "neighbours": {"Na": "4 In (2 at 3.23 and 2 at 3.27 Å), 2 Au at 3.31 Å and 8 Na (4 at 3.49 and 4 at 3.92 Å)", "Au": "6 In at 2.93 Å and 6 Na at 3.31 Å [icosahedron]", "In": "3 Au at 2.93 Å, 3 In at 3.18 Å and 6 Na (3 at 3.23 and 3 at 3.27 Å) [icosahedron]"}, "lowest_mixture_of_other_formulas": [{"formula": "Na3Au2In2", "space_group": "R-3m", "share_of_atoms": 0.583, "formation_energy_eV_per_atom": -0.378, "structure_is_from": "Alexandria"}, {"formula": "Na2In", "space_group": "C222_1", "share_of_atoms": 0.25, "formation_energy_eV_per_atom": -0.18, "structure_is_from": "the Materials Project"}, {"formula": "NaIn", "space_group": "Fd-3m", "share_of_atoms": 0.167, "formation_energy_eV_per_atom": -0.254, "structure_is_from": "the Materials Project"}], "energy_above_that_mixture_meV_per_atom": 4}, "measured": ["Measured at an unlisted temperature: a = 13.534 Å (Li and Corbett, Inorganic Chemistry, 2005; COD 4309614). The relaxed volume is 0.5% smaller. In the measured cell, the relaxed fractional coordinates put every atom within 0.04 Å of its measured place.", "Measured: volume 25.82 Å³/atom (293 K, diffraction)."], "structure": {"origin_choice": 2, "cell": {"a": 13.513}, "sites": [["Na", "48f", 0.4198, 0.125, 0.125], ["Au", "16c", 0, 0, 0], ["In", "32e", 0.2083, 0.2083, 0.2083]], "relaxed_in": "r²SCAN", "before_relaxation": {"source": "a measured one from the Crystallography Open Database", "space_group": "Fd-3m", "origin_choice": 2, "cell": {"a": 13.534}, "sites": [["Na", "48f", 0.4225, 0.125, 0.125], ["Au", "16c", 0, 0, 0], ["In", "32e", 0.2079, 0.2079, 0.2079]]}}, "notes_on_the_results": {"notes": ["The relaxed crystal is itself among the listed phases, one from the Materials Project, and the Materials Project or the COD lists a sample in its space group.", "No lower state came from starting with parallel or opposed spins."]}, "run_times": {"relaxation_and_ground_state": ["r²SCAN single point, 2 runs (24 atoms): 15 s (4×4×4 k-mesh, light settings) and 21 s (16 k-points, spin-polarised) on 4 vCPUs (AMD EPYC).", "r²SCAN single point, 9 runs: from 10 s (24 atoms, 4×4×4 k-mesh, spin-polarised, light settings) to 3.3 min (48 atoms, 32 k-points, spin-polarised, light settings) on 16 vCPUs (AMD EPYC), summing to 7.8 min.", "r²SCAN relaxation (24 atoms, 4×4×4 k-mesh, 4 steps): 10 s on 16 vCPUs (AMD EPYC).", "r²SCAN single point with band energies (24 atoms, 4×4×4 k-mesh, bands at 32 k-points): 15 s on 16 vCPUs (AMD EPYC).", "r²SCAN single point with density of states (24 atoms, 3×3×3 k-mesh, 6×6×6 k-mesh for the density of states): 12 s on 16 vCPUs (AMD EPYC).", "r²SCAN+SOC single point with density of states (24 atoms, 3×3×3 k-mesh, 6×6×6 k-mesh for the density of states): 30 s on 16 vCPUs (AMD EPYC).", "Together these used 2.4 vCPU-hours."]}}